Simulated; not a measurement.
{"fragment": "Ta", "formula": "Ta", "face": "ε-TaN(10-11)", "about": "Part of a network of reactions for the thermal atomic layer deposition of TaN on itself. The slab was cut from the crystal at rev-vdW-DF2's lattice (a = 5.210, c = 2.913 Å), and is 9.2 Å thick, with its lowest 58% of atoms held and N outermost. In rev-vdW-DF2 it had the lowest surface energy of 12 endings with the film's own formula, of 4 low-index faces that aren't polar, each in its smallest cell. In rev-vdW-DF2's tests of this slab with Cl, CO and an adatom, a finer k-mesh than the energies' moved an energy of adsorption by up to 0.02 eV (0.7%), a wider cell (where the site was the same) by 0.006 eV (0.3%), and more held layers by 0.03 eV (1.1%), where the percentages are of those energies' mean size. Vibrations are taken on a rigid slab, so by the reduced mass the stretch of a bond to one of its N, other than H's, can be a quarter or more too low. The film is taken to be this form of the crystal, though it may grow in another, or be amorphous.", "method": "Plane-wave PAW DFT. rev-vdW-DF2 made the structures and vibrations, from starts that learned potentials proposed, and r²SCAN+rVV10, optB88-vdW and RPBE are single points on those structures. optB88-vdW is close kin to rev-vdW-DF2, so their agreement shows little, and RPBE has no dispersion, so it binds large fragments too weakly. A star marks what is adsorbed. Each fragment is alone in its cell on a clean face, where a film that grows is crowded and rough. Energies are electronic, with no zero-point energy unless they say so. The slab is Ta48N48, with its lowest 56 atoms held, in a cell of 1.12 nm² by 22.5 Å, with a dipole correction. Its k-mesh is 2×2 shifted for structures and 3×3 shifted for energies, which are extrapolated from a Gaussian smearing of 0.2 eV. Each energy had a search for lower electronic states. rev-vdW-DF2's also tested for a magnet, and the other methods have spin only where it found one. Free molecules and solids were relaxed in rev-vdW-DF2 too, in cells and meshes of their own, and each method has one cutoff for them and the slab. Atoms count as bonded within 1.22 times the sum of their covalent radii plus 0.1 Å, and hollows of different stacking aren't told apart. Wavenumbers are with the slab held still, so by the reduced mass the stretch of a bond to one of its atoms is too low, by up to about half where that atom is much the lighter.", "search": "The learned potential PET-MAD relaxed 32 starts, which were made by docking it at random sites. Another learned potential relaxed 48 more starts. DFT relaxed 3 of the proposed structures.", "known_errors": ["Against 9 binding energies of H, O and small molecules on Ru, Rh and Ir, derived from measurements, the mean absolute error was 0.33 eV (29% of the mean size) in rev-vdW-DF2, 0.49 (43%) in r²SCAN+rVV10, 0.33 (29%) in optB88-vdW and 0.29 (25%) in RPBE. In rev-vdW-DF2, all of them were too strong. RPBE's error is mostly that of NH₃ and two alkanes, which it binds too weakly or not at all. In rev-vdW-DF2, 7 differences between them of over 0.2 eV (0.61 on average) were 25% off, and 100% had the right sign. So rev-vdW-DF2 missed our pass mark (0.2 eV and 25%, with differences under 50% off and 85% right in sign). Trends between faces are barely tested. No measured case had a halogen, a precursor or a large ligand, or was on Mo or a compound.", "A random 75 early fragments were searched again, about three times as hard and from another seed. In rev-vdW-DF2 that found a state over 0.1 eV lower (3% of a mean formation energy) in 6 of them, by at most 0.8 eV. The larger ones among them had had about 50 to 65 starts on PET-MAD, where later ones have 112."], "formation_energy_eV": {"reaction": "Ta(solid) → Ta*", "rev-vdW-DF2": 1.6, "r²SCAN+rVV10": 1.78, "optB88-vdW": 1.56, "RPBE": 1.72, "range": "0.22 eV, 13% of their mean size (0.22 eV without RPBE)", "signs": "agree"}, "in_rev-vdW-DF2": {"bonded": "Ta to 2 N and 4 Ta", "bonds_to_the_slab_Å": {"Ta1–N(s)": [2.0, 2.01], "Ta1–Ta(s)": [2.79, 2.8, 3.08, 3.26]}, "bader_charge_e": 0.81, "work_function_eV": {"clean": 4.28, "with_it": 3.84}, "d_band_centre_of_the_bonded_atoms_when_clean_eV": 0.95, "largest_move_of_a_slab_atom_Å": 0.22, "wavenumbers_cm-1": "78 135 183", "poses_and_their_eV_above_it_on_the_structures_mesh": [["Ta to 2 N and 4 Ta", 0.0], ["Ta to 1 N and 4 Ta", 0.56]], "structure_Å": "Ta1 0.00 0.00 0.92; Ta(s) -1.71 0.16 -1.28; Ta(s) 0.23 2.74 -0.84; Ta(s) 0.29 -2.50 -0.86; N(s) 0.34 0.69 -0.94; Ta(s) 2.42 0.06 -0.49; N(s) -1.21 -1.41 0.19"}, "run_times": ["a search for a fragment's poses with the learned potential PET-MAD (97 atoms): 76 s on 16 vCPUs (AMD EPYC).", "relaxations with a learned potential, and not DFT (97 atoms): 5 s on one shared H100.", "rev-vdW-DF2 relaxation of a slab, 4 runs (96 to 97 atoms): 72 to 253 s each on 16 vCPUs (AMD EPYC).", "rev-vdW-DF2 single point on a slab, with a search for lower electronic states, 3 runs (96 to 97 atoms): 37 to 1,472 s each on 16 vCPUs (AMD EPYC, Intel Xeon).", "r²SCAN+rVV10 single point on a slab, with a search for lower electronic states, 2 runs (96 to 97 atoms): 267 to 965 s each on 16 vCPUs (AMD EPYC, Intel Xeon).", "optB88-vdW single point on a slab, with a search for lower electronic states, 2 runs (96 to 97 atoms): 66 s each on 16 vCPUs (AMD EPYC).", "RPBE single point on a slab, with a search for lower electronic states, 2 runs (96 to 97 atoms): 85 to 97 s each on 16 vCPUs (AMD EPYC).", "rev-vdW-DF2 force constants of an adsorbate by finite differences in the DFT code (97 atoms): 192 s on 16 vCPUs (AMD EPYC)."]}